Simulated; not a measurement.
{"formula": "Cu3NbTe2Se2", "space_group": "Cmm2", "property": "electronic permittivity and Born charges", "method": {"name": "HSE06 perturbation theory, with the ions held, on the structure from r²SCAN+rVV10", "program": "dft", "known_error": "In our tests of HSE06 on 19 crystals without moments, the electronic permittivity was typically 2% from the measured one, and at worst 35% too low."}, "notes": ["The indices and the reflectance, at normal incidence, hold well below the gap and above the vibrations, and the polarisability is by Clausius and Mossotti's relation. A single permittivity is a mean over directions, and the single index and the reflectance follow from the mean electronic permittivity. The principal indices are listed lowest first, and the birefringence is their spread.", "Tensors have x along a and y in the plane of a and b, and a Born tensor is that of the atom at its site's listed position, with a row for each direction of the field. An element's sites are numbered in the structure's order.", "The structure's stability wasn't tested in HSE06.", "The values leave out spin–orbit coupling.", "The remaining notes are on the crystal's structure and ground state.", "r²SCAN+rVV10 puts Cu's and Ag's filled d levels too high, so such a compound's gap is typically 0.6 to 1.1 eV too narrow, and can close."], "caution": "Some of these results are doubtful; see the notes after them.", "values": {"electronic_permittivity": 7.47, "refractive_index": 2.73, "principal_refractive_indices": [2.677, 2.7, 2.819], "birefringence": 0.142, "reflectance_below_the_gap": 0.215, "electronic_polarisability_Å3_per_formula_unit": 31.2, "electronic_permittivity_tensor": [[7.95, 0, 0], [0, 7.17, 0], [0, 0, 7.29]], "born_charges_e": [{"site": "Cu1", "mean": 0.24, "tensor": [[0.23, 0, 0], [0, 0.27, 0], [0, 0, 0.22]]}, {"site": "Cu2", "mean": 0.26, "tensor": [[0.24, -0.03, 0], [0.01, 0.26, 0], [0, 0, 0.27]]}, {"site": "Nb", "mean": 1.64, "tensor": [[1.62, 0, 0], [0, 1.61, 0], [0, 0, 1.68]]}, {"site": "Te", "mean": -0.42, "tensor": [[-0.99, 0, -0.81], [0, 0.11, 0], [-0.73, 0, -0.39]]}, {"site": "Se", "mean": -0.77, "tensor": [[-0.17, 0, 0], [0, -1.31, 0.77], [0, 0.81, -0.83]]}]}, "structure": {"cell": {"a": 8.076, "b": 8.251, "c": 5.742}, "sites": [["Cu", "2a", 0, 0, 0], ["Cu", "4c", 0.25, 0.25, 0.4865], ["Nb", "2a", 0, 0, 0.4936], ["Te", "4d", 0.2685, 0, 0.7588], ["Se", "4e", 0, 0.2421, 0.2472]], "relaxed_in": "r²SCAN+rVV10", "starting_structure": "a calculated one from the Materials Project"}, "ground_state": {"method": "r²SCAN+rVV10", "program": "dft", "energy_above_hull_meV_per_atom": 2, "magnetic_order": "none"}, "notes_on_the_results": {"notes": ["Where the gap without exact exchange is narrow or closed, as it is here, HSE06's electronic permittivity can be far off."]}, "run_times": {"this_property": ["HSE06 single point (8 atoms, 3×3×3 k-mesh): 13 s on 16 vCPUs (AMD EPYC).", "HSE06 DFPT permittivity and Born charges with their ground state (8 atoms, 3×3×3 k-mesh, further k-points of its own for the field's response): 3.7 min on 16 vCPUs (AMD EPYC).", "Together these used 62 vCPU-minutes."]}}